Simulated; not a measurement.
{"formula": "Na2BaAl4Si4O16", "space_group": "Iba2", "property": "surface energy and band edges", "of": {"face": "(1 1 0)", "terminations": ["half a plane of O, with 2 Ba at 0.19 Å beneath it as cut", "half a plane of O, with Na at 0.70 Å beneath it as cut"]}, "method": {"name": "r²SCAN on a slab", "program": "dft"}, "notes": ["The cut leaves half of one plane on each side, and a face that ends in a whole plane can have very different values.", "The cut breaks 8.2 Ba–O (2.75 to 2.99 Å), 4.5 Na–O (2.39 to 2.70 Å), 2.7 Al–O (1.75 to 1.76 Å) and 0.9 Si–O (1.63 Å) bonds per nm², for the two new faces together.", "The slab's two sides differ, so its energy and stress are their means, and any pair of numbers is in the order of the terminations.", "The slab is bare and stoichiometric. A learned potential (PET-OMat) chose its cut and starting positions, from which r²SCAN relaxed it, with its middle held.", "The remaining notes are on the crystal's structure and ground state.", "The gap in r²SCAN is typically 20 to 30% too narrow, by our tests."], "caution": "Some of these results are doubtful; see the notes after them.", "structure": {"cell": {"a": 8.529, "b": 9.984, "c": 16.782}, "sites": [["Na", "8c", 0.0384, 0.1749, 0], ["Ba", "4a", 0, 0, 0.2502], ["Al", "8c", 0.0707, 0.3132, 0.3415], ["Al", "8c", 0.2223, 0.446, 0.0932], ["Si", "8c", 0.0775, 0.3062, 0.6582], ["Si", "8c", 0.2349, 0.4414, 0.9073], ["O", "8c", 0.0037, 0.2907, 0.7464], ["O", "8c", 0.0511, 0.3535, 0.0929], ["O", "8c", 0.0753, 0.3555, 0.9098], ["O", "8c", 0.122, 0.1513, 0.3737], ["O", "8c", 0.1269, 0.1552, 0.6309], ["O", "8c", 0.2137, 0.0116, 0.4968], ["O", "8c", 0.2229, 0.4119, 0.655], ["O", "8c", 0.2241, 0.4294, 0.3484]], "relaxed_in": "r²SCAN", "starting_structure": "a measured one from the Crystallography Open Database", "slab": {"atoms": 162, "thickness_A": 19.5, "surface_cell": {"a": 10.65, "b": 10.65, "gamma": 103.9}}}, "values": {"mean_surface_energy_J_per_m2": null, "ionisation_energy_eV": null, "electron_affinity_eV": null}, "ground_state": {"method": "r²SCAN", "program": "dft", "energy_above_hull_meV_per_atom": 0, "magnetic_order": "none"}, "notes_on_the_results": {"notes": ["More than 3.5 Å below the face, neighbouring atoms move 0.6 Å against each other as the slab relaxes, so it may no longer be a piece of this crystal. So its figures are unreliable, and none is given as a value."], "on_the_method": {"known_error": "None applies, since it gives no value."}}, "run_times": {"this_property": ["The learned potential PET-OMat, first guess at the structure, which DFT may not use (54 atoms): 16 s on 4 vCPUs (AMD EPYC).", "The learned potential PET-OMat, screening and relaxations of candidate slabs, 6 runs: from 3.3 min (at most 128 atoms, 1 face) to 15 min (at most 200 atoms, 8 faces) on 16 vCPUs, summing to 42 min.", "r²SCAN relaxation in a fixed cell, 4 runs (cell with vacuum): from 51 s (108 atoms, 4 k-points, 7 steps) to 6.0 min (162 atoms, 4 k-points, 10 steps) on 16 vCPUs, summing to 10 min.", "r²SCAN single point, 22 runs: from 12 s (54 atoms, 3×3×3 k-mesh) to 22 min (162 atoms, 36 k-points, cell with vacuum) on 16 vCPUs, summing to 93 min.", "r²SCAN single point, 2 runs (54 atoms): 75 s (18 k-points) and 84 s (16 k-points) on 4 vCPUs (Intel Xeon).", "r²SCAN single point with band energies, 3 runs: from 8 s (54 atoms, 16 k-points, bands at 1 k-point) to 12 min (270 atoms, 6 k-points, bands at 12 k-points, cell with vacuum) on 16 vCPUs, summing to 18 min.", "r²SCAN single point with band energies (54 atoms, 12 k-points, bands at 1 k-point): 35 s on 4 vCPUs (Intel Xeon).", "HSE06 single point (54 atoms, 12 k-points): 43 s on 32 vCPUs (Intel Xeon).", "HSE06 single point (162 atoms, 2 k-points, cell with vacuum): 4.0 min on 16 vCPUs (Intel Xeon).", "Together these used 45 vCPU-hours.", "These runs were for 6 cuts of its faces together."]}}